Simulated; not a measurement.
{"formula": "ZrSe3", "space_group": "Cmcm", "property": "lattice thermal conductivity", "of": {"temperature_K": 300}, "method": {"name": "harmonic phonons by finite displacements in r²SCAN+rVV10", "program": "Our DFT code for the forces and phonopy 4.13 for the interpolation, with our own scripts for the force constants and sums", "known_error": "In our tests of r²SCAN, 11 of 136 crystals with a measured structure had an imaginary mode, and in 7 crystals whose lowest mode was at 20i to 73i cm⁻¹, VASP's lay within 9 cm⁻¹ of it."}, "notes": ["Wavevectors q are in the reciprocal axes of the conventional cell. After ≡ comes the shortest equivalent one."], "caution": "The crystal's structure or ground state is in some doubt; see the notes after the results.", "structure": {"cell": {"a": 5.436, "b": 19.131, "c": 3.763}, "sites": [["Zr", "4c", 0, 0.173, 0.25], ["Se", "4c", 0, 0.7232, 0.25], ["Se", "8g", 0.2162, 0.9121, 0.25]], "relaxed_in": "r²SCAN+rVV10", "starting_structure": "a calculated one from the Alexandria database"}, "values": {"conductivity_W_per_m_K": null}, "ground_state": {"method": "r²SCAN+rVV10", "program": "our DFT code", "energy_above_hull_meV_per_atom": 6, "magnetic_order": "none"}, "notes_on_the_results": {"notes": ["No conductivity was calculated, since the Boltzmann equation needs every phonon to be real.", "There are imaginary modes at 1 of the 6 wavevectors that were calculated. The lowest calculated mode is 14i cm⁻¹ at the zone-boundary point q = (1, 0, 0) ≡ (0, 1, 0). It has 73% of its kinetic energy on Se and 27% on Zr, and moves the atoms mostly along a. So the crystal would probably distort at 0 K, unless zero-point motion prevents it. Heat can make such a structure stable, which harmonic phonons can't show.", "The remaining notes are on the crystal's structure and ground state.", "The crystal lies 6 meV per atom above another structure of this formula, a measured one (COD 1538873) in space group P2_1/m.", "At its size, the gap in r²SCAN+rVV10 is typically 20 to 40% too narrow, by our tests, and can be under half the real one."]}, "run_times": {"this_property": ["Our DFT code, r²SCAN+rVV10 single point (8 atoms, 320 k-points): 27 s on 4 vCPUs (AMD EPYC).", "Our DFT code, r²SCAN+rVV10 single point, 34 runs: from 18 s (8 atoms, 320 k-points) to 59 s (16 atoms, 160 k-points) on 16 vCPUs (AMD EPYC), summing to 24 min.", "Our DFT code, r²SCAN DFPT permittivity and Born charges with their ground state (8 atoms, 120 k-points, 576-point k-mesh for the density and further k-points of its own for the field's response): 2.0 min on 16 vCPUs (AMD EPYC).", "phonopy, phonon spectrum and thermal properties from given force constants (8 atoms): 2 s on 4 vCPUs (Intel Xeon).", "phonopy, phonon density of states from given force constants (8 atoms): 2 s on 4 vCPUs (Intel Xeon).", "Together these used 7.0 vCPU-hours."]}}